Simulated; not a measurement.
{"formula": "Ag2MgSiTe4", "space_group": "I-42m", "property": "point defect", "of": {"defect": "Mg vacancy"}, "method": {"name": "HSE06 supercell at one k-point, with the atoms held where r²SCAN+rVV10 left them after a search in PBEsol, and corrected for its size", "program": "VASP 6.6.1, with our DFT code for the band gap and the permittivities, and pydefect 0.10.1 for the correction"}, "notes": ["Charges from +2 to −2 were calculated, in a supercell of 48 atoms whose images lie 11.7 Å apart. There, at one mean-value k-point, away from Γ, VASP relaxed 17 defect structures with PBEsol, and then, with r²SCAN+rVV10, the best at each charge that the defect held. A relaxation stops, often at its first step in the second functional, once it is predicted to gain under 4 meV more in the first or 8 meV in the second, and that gain is counted. One that runs out of steps may have up to 50 meV left. The size correction (after Kumagai and Oba) uses a static permittivity of 9.8 to 9.9 by axis.", "The remaining notes are on the crystal's structure and ground state.", "r²SCAN+rVV10 puts Cu's and Ag's filled d levels too high, so such a compound's gap is typically 0.6 to 1.1 eV too narrow, and can close.", "With spin–orbit coupling a gap in r²SCAN+rVV10 is usually too narrow, so it needn't be nearer the real one than the gap without."], "caution": "Some of these results are doubtful; see the notes after them.", "structure": {"cell": {"a": 6.27, "c": 12.535}, "sites": [["Ag", "4d", 0, 0.5, 0.25], ["Mg", "2a", 0, 0, 0], ["Si", "2b", 0, 0, 0.5], ["Te", "8i", 0.2297, 0.2297, 0.3799]], "relaxed_in": "r²SCAN+rVV10", "starting_structure": "a calculated one, made by putting other elements into a structure from the Materials Project or the Crystallography Open Database and relaxing it with the learned potential PET-OMat"}, "values": {"host_band_gap_eV": 1.42, "stable_charges": [0, -1, -2], "further_charges_may_be_stable": true, "transition_levels": [{"charges": "0/-1", "above_valence_band_eV": null, "below_conduction_band_eV": null}, {"charges": "-1/-2", "above_valence_band_eV": null, "below_conduction_band_eV": null}]}, "ground_state": {"method": "r²SCAN+rVV10", "program": "our DFT code", "energy_above_hull_meV_per_atom": 30, "magnetic_order": "none"}, "notes_on_the_results": {"notes": ["VASP then ran HSE06 on three of the defect's structures and on the perfect cell, with the atoms held. Those are the states that were stable in r²SCAN or might become so, and the hybrid hasn't tested any other charge. The valence-band top is the perfect cell's highest level, moved by r²SCAN's step from its k-point to the true top, and the gap of 1.4 eV is HSE06's by our DFT code. These values leave out spin–orbit coupling, which narrows the ground state's gap by 0.18 eV.", "A carrier is widely spread in the hybrid. In so small a cell its exchange with itself and the size correction then make its level too deep, so that isn't settled. In our tests such acceptors came out 0.15 to 0.35 eV deeper than measured.", "As the Fermi level rises through the gap, the defect's charge goes from 0 to −1, then −2. (0/−1) isn't settled, and came out 0.17 eV above the valence-band top and 1.26 eV below the conduction-band bottom. (−1/−2) isn't settled, and came out 0.53 eV above the valence-band top and 0.89 eV below the conduction-band bottom. No positive state was found to be stable in the gap.", "Counting from the valence-band top, the study from r²SCAN+rVV10's energies, in the same gap, has (0/−1) at 0.10 eV; (−1/−2) at 0.42 eV.", "At a charge of −2, its 4 nearest Te (at first 2.83 Å away) move about 0.2 Å inwards. At a charge of −1, with one unpaired electron and 45% of the atoms' spin on six Te, its 4 nearest Te (at first 2.83 Å away) move about 0.2 Å inwards. At a charge of 0, its 4 nearest Te (at first 2.83 Å away) move about 0.25 Å inwards.", "At a charge of 0 and −1 a carrier has a wide orbital, which in so small a cell gains up to 0.09 eV too much by exchange with itself, so it may be bound that much less.", "At a charge of +1 and 0 at least one starting structure didn't settle, or rearranged the whole cell, and is left out. At a charge of 0 or above, the vacancy's holes can bond the anions around it in many ways. So further starting structures brought those anions together, or moved one towards the empty site. The most promising new structures, if any, were also relaxed in r²SCAN+rVV10, and count where it finds them clearly lower. A still lower one isn't ruled out.", "The study in r²SCAN has these doubts, which the hybrid hasn't tested. With the Fermi level at the conduction-band bottom, Ag on Mg's site and a distant vacancy of Ag together cost 0.6 eV less, so there this vacancy may turn into such a pair."], "on_the_method": {"known_error": "This sort of defect wasn't checked systematically, but donors' levels deeper than 0.1 eV were 0.3 eV from measured ones on average, and anion vacancies' 0.5 eV."}}, "run_times": {"this_property": ["Our DFT code, r²SCAN single point, 2 runs (8 atoms): 10 s (36 k-points) and 12 s (147 k-points) on 4 vCPUs (AMD EPYC).", "Our DFT code, r²SCAN single point with band energies, 2 runs (8 atoms, 36 k-points): 12 s (bands at 17 k-points) and 16 s (bands at 39 k-points) on 4 vCPUs (AMD EPYC).", "Our DFT code, HSE06 single point with band energies (8 atoms, 75 k-points, bands at 3 k-points): 78 s on 16 vCPUs (AMD EPYC).", "Our DFT code, r²SCAN single point with band energies (8 atoms, 75 k-points, bands at 4 k-points): 12 s on 4 vCPUs (Intel Xeon Platinum 8488C).", "Our DFT code, r²SCAN DFPT Γ-point phonons, permittivity and Born charges with their ground state (8 atoms, 5×5×5 k-mesh, 7×7×7 k-mesh for the density and further k-points of its own for the field's response): 4.6 min on 4 vCPUs (Intel Xeon 6975P-C).", "pydefect, finite-size charge corrections, 15 runs: 2 to 3 s each on 4 vCPUs, summing to 35 s.", "Its runs, timed or not, include those on the perfect crystal, and the semilocal search for the defect's structures."]}}